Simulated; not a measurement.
{"formula": "SrPoO3", "space_group": "P2_1/c", "property": "electric field gradients and quadrupole couplings", "method": {"name": "r²SCAN", "program": "dft", "known_error": "In our tests on 74 crystals, 83 quadrupole couplings of various elements lay typically 10% from the measured ones, and within 25% four times in five, though small ones can be far off."}, "notes": ["The gradients are for atoms at rest. Vzz is the tensor's principal value of largest size. A coupling is the size of eQVzz/h, for the isotope's tabulated quadrupole moment Q (Stone, IAEA, INDC(NDS)-0833, 2021). A site's number counts its element's sites in the structure's order.", "Spin–orbit coupling is left out, which can move the gradients at and beside Po. In our tests it moved some heavy elements' by next to nothing, and Bi's in Bi₂Se₃ by over half.", "We haven't compared a gradient at Po with measurement, so the known error doesn't cover it.", "The remaining notes are on the crystal's structure and ground state.", "Nearly all the compounds of Po from which the hull is built are copies of like elements' compounds, so a missing competing phase is likelier than usual.", "Without spin–orbit coupling, the gap in r²SCAN of a compound of Pb, Bi or Po can be far wider than the real one, as it is in PbTe and Bi₂Te₃.", "With spin–orbit coupling a gap in r²SCAN is usually too narrow, so it needn't be nearer the real one than the gap without."], "caution": "Some of these results are doubtful; see the notes after them.", "structure": {"cell": {"a": 6.877, "b": 7.143, "c": 8.421, "beta": 122.65}, "sites": [["Sr", "4e", 0.1167, 0.121, 0.3578], ["Po", "4e", 0.391, 0.6801, 0.5923], ["O", "4e", 0.0775, 0.698, 0.9687], ["O", "4e", 0.2513, 0.0363, 0.9129], ["O", "4e", 0.4121, 0.5718, 0.8206]], "relaxed_in": "r²SCAN", "starting_structure": "a guess, made by putting other elements into another crystal's structure, with its cell estimated from like compounds, by learned potentials and a fit to DFT's volumes"}, "values": {"sites": {"Sr": {"Vzz_1e21_V_per_m2": -4.23, "asymmetry": 0.9, "isotope": "87Sr", "quadrupole_coupling_size_MHz": 31.2, "highest_NQR_line_MHz": 4.84}, "Po": {"Vzz_1e21_V_per_m2": -62.8, "asymmetry": 0.29}, "O1": {"Vzz_1e21_V_per_m2": 9.23, "asymmetry": 0.14, "Vzz_axis": "towards a neighbouring Po", "isotope": "17O", "quadrupole_coupling_size_MHz": 5.71, "highest_NQR_line_MHz": 1.71}, "O2": {"Vzz_1e21_V_per_m2": 9.54, "asymmetry": 0.1, "Vzz_axis": "towards a neighbouring Po", "isotope": "17O", "quadrupole_coupling_size_MHz": 5.91, "highest_NQR_line_MHz": 1.77}, "O3": {"Vzz_1e21_V_per_m2": 7.97, "asymmetry": 0.25, "Vzz_axis": "towards a neighbouring Po", "isotope": "17O", "quadrupole_coupling_size_MHz": 4.94, "highest_NQR_line_MHz": 1.46}}}, "ground_state": {"method": "r²SCAN", "program": "dft", "energy_above_hull_meV_per_atom": 0, "magnetic_order": "none"}, "notes_on_the_results": {"notes": ["By Löwdin's projections, O1's p orbital along the axis of Vzz holds 1.49 electrons, and the two across it 1.76 each on average; O2's p orbital along the axis of Vzz holds 1.48 electrons, and the two across it 1.77 each on average; O3's p orbital along the axis of Vzz holds 1.50 electrons, and the two across it 1.77 each on average. These counts move charge from anions to cations, so they compare only between sites with like neighbours, and to about 0.03 electron. In our tests such counts followed large changes of a gradient, but not always those of about 10%.", "Where the asymmetry is near 1, Vzz's sign and axis say little."]}, "run_times": {"this_property": ["r²SCAN single point with electric field gradients (20 atoms, 120 k-points): 28 s on 16 vCPUs (Intel Xeon).", "r²SCAN single point (20 atoms, 120 k-points): 39 s on 16 vCPUs (Intel Xeon).", "Together these used 18 vCPU-minutes."]}}